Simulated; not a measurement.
{"formula": "Ce3AlTiS7", "space_group": "P6_3", "property": "surface energy and band edges", "of": {"face": "(1 0 -1 1)", "terminations": ["half a plane of S, with Ce at 0.33 Å and Ti at 0.61 Å beneath it as cut", "half a plane of S, with S at 0.22 Å beneath it as cut"]}, "method": {"name": "r²SCAN on a slab", "program": "dft", "known_error": "Magnets with a gap are untested, and on ten faces of other crystals ionisation energies were on average 0.8 eV too low in r²SCAN and 0.4 eV off in HSE06, and up to 1.7 and 1.1 too low."}, "notes": ["Its f electrons can settle in other orbitals than the crystal's, which isn't checked directly. In our tests that moved a metal's surface energy by about 0.1 J/m², and made an oxide's far too high.", "The moments are sizes, for each element's outermost atoms, however deep those lie. Each is within a sphere whose radius is about 0.4 of its atom's shortest bond, so a change in that bond at the face changes the value by that alone.", "The cut leaves half of one plane on each side, and a face that ends in a whole plane can have very different values.", "The cut breaks 9.3 Ce–S (2.86 to 3.07 Å), 2.8 Ti–S (2.53 to 2.55 Å), 0.9 Al–S (2.24 Å) and 0.9 Ti–Ti (3.13 Å) bonds per nm², besides 1.9 Ce–Ti (3.44 Å) contacts, for the two new faces together.", "The slab's two sides differ, so its energy and stress are their means, and any pair of numbers is in the order of the terminations.", "The slab's atoms weren't shaken in DFT, so any distortion that orders the orbitals at the face may have been missed. In our tests with a U on six faces whose ions have a choice of orbitals, shaking lowered two surface energies, by 12 and 23%.", "The slab is bare and stoichiometric. A learned potential (PET-OMat) chose its cut and starting positions, from which r²SCAN relaxed it, with its middle held. A reconstruction may have been missed.", "The remaining notes are on the crystal's structure and ground state.", "r²SCAN leaves the 4f electron of trivalent Ce at the Fermi level, which can make an insulator a metal. A partly filled 4f shell has several states in r²SCAN, and a calculation can end in one that is up to 0.1 eV per atom above the lowest.", "Beside the open 4f shell of trivalent Ce, Eu or Yb, the gap in r²SCAN usually opens at the 4f levels, and was 4 to 8 times too narrow in our tests on five oxides.", "r²SCAN can choose the wrong magnetic order, or give one to a crystal that really has none."], "caution": "Some of these results are doubtful; see the notes after them.", "values": {"mean_surface_energy_J_per_m2": 0.84, "ionisation_energy_eV": [3.77, 4.43], "electron_affinity_eV": [3.61, 4.27], "mean_tensile_surface_stress_averaged_over_directions_N_per_m": 0.4, "outer_atoms_move_out_from_slab_middle_A": [{"S": 0.14}, {"S": -0.3}], "moment_within_spheres_of_topmost_atoms_μB": [{"Ce": 1.05, "Ti": 0.76}, {"Ce": 1.02, "Ti": 0.63}], "their_moment_within_spheres_in_the_crystal_μB": [{"Ce": 1.03, "Ti": 1.16}, {"Ce": 1.08, "Ti": 1.16}]}, "structure": {"cell": {"a": 10.012, "c": 6.268}, "sites": [["Ce", "6c", 0.1491, 0.3776, 0], ["Al", "2b", "1/3", "2/3", 0.4245], ["Ti", "2a", 0, 0, 0.3288], ["S", "2b", "1/3", "2/3", 0.7813], ["S", "6c", 0.0933, 0.2289, 0.5812], ["S", "6c", 0.0976, 0.5755, 0.2805]], "relaxed_in": "r²SCAN", "starting_structure": "a calculated one from the Materials Project", "slab": {"atoms": 96, "thickness_A": 20.3, "surface_cell": {"a": 9.98, "b": 11.82, "gamma": 65.1}}}, "ground_state": {"method": "r²SCAN", "program": "dft", "energy_above_hull_meV_per_atom": 0, "magnetic_order": "ferromagnetic", "kind_of_order_is_decided_in_this_method": false}, "notes_on_the_results": {"notes": ["The slab was started in the crystal's magnetic order, and no other was tried, but the spins of some Ti atoms near a face turned over.", "A calculation of the band edges in HSE06 failed.", "Another cut of this face gives 0.78 J/m², as the mean of its two sides.", "The remaining notes are on the crystal's structure and ground state.", "The magnetic order is undecided, since an order that lay near or below parallel spins in rougher runs has no final run on this structure.", "A distortion to a lower symmetry strains the crystal by up to 0.3% and shifts atoms by up to 0.04 Å, which is averaged out in the structure that is given."]}, "run_times": {"this_property": ["The learned potential PET-OMat, first guess at the structure, which DFT may not use (24 atoms): 9 s on 4 vCPUs (AMD EPYC).", "The learned potential PET-OMat, screening and relaxations of candidate slabs, 5 runs: from 62 s (at most 96 atoms, 1 face) to 4.2 min (at most 96 atoms, 13 faces) on 16 vCPUs, summing to 9.1 min.", "r²SCAN relaxation in a fixed cell, 7 runs (spin-polarised, cell with vacuum): from 6.5 min (48 atoms, 12 k-points, 7 steps) to 35 min (96 atoms, 6 k-points, 11 steps) on 16 vCPUs, summing to 2.4 h.", "r²SCAN single point, 11 runs (spin-polarised): from 2.5 min (24 atoms, 60 k-points) to 27 min (96 atoms, 9 k-points, cell with vacuum) on 16 vCPUs, summing to 2.5 h.", "r²SCAN single point, 2 runs (96 atoms, 30 k-points, spin-polarised, cell with vacuum): 39 to 63 min each on 32 vCPUs (Intel Xeon).", "r²SCAN single point with band energies, 4 runs (spin-polarised): from 3.3 min (24 atoms, 45 k-points, bands at 1 k-point) to 27 min (96 atoms, 9 k-points, bands at 14 k-points, cell with vacuum) on 16 vCPUs (Intel Xeon), summing to 67 min.", "HSE06 single point with band energies, with its SCF unconverged, 4 runs (24 atoms, 18 k-points, bands at 11 k-points, spin-polarised): 2.1 to 14 min each on 32 vCPUs (Intel Xeon), summing to 24 min.", "PBEsol+U single point, with its SCF unconverged (24 atoms, 8 k-points, spin-polarised): 6.2 min on 16 vCPUs (Intel Xeon).", "PBEsol+U single point, with its SCF unconverged (24 atoms, 8 k-points, spin-polarised): 19 min on 4 vCPUs (Intel Xeon).", "PBEsol+U single point (24 atoms, 8 k-points, spin-polarised): 13 min on 16 vCPUs (Intel Xeon).", "PBEsol+U single point (24 atoms, 8 k-points, spin-polarised): 2.4 min on 4 vCPUs (Intel Xeon).", "PBEsol+U search for the lowest filling of the orbitals (24 atoms, 8 k-points, spin-polarised, light settings): 8.6 min on 16 vCPUs (Intel Xeon).", "r²SCAN relaxation in a fixed cell, with its SCF unconverged, 2 runs (72 atoms, 18 k-points, spin-polarised, cell with vacuum): 5.6 to 7.3 h each on 16 vCPUs (Intel Xeon).", "r²SCAN relaxation in a fixed cell, out of memory (72 atoms, 18 k-points, spin-polarised, cell with vacuum): 4 s on 32 vCPUs (Intel Xeon).", "Together these used 382 vCPU-hours.", "These runs were for 4 cuts of its faces together."]}}